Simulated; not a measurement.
{"series": "O on the dangling bonds in a stack of Si₃N₄ on the polar faces of Al₀.₂₅Ga₀.₇₅N", "what_changes": "the site", "about": "These values are gathered from the members' own records, and the series may have further members that aren't given here. A pair of members is compared in the methods that have both. The methods disagree on it if two put it in opposite orders, each by more than any stated margin, and it's otherwise too close to tell if one is within that margin. Signs are counted likewise. A percentage is null where the mean size is within the margin. Agreement between methods doesn't show that they're right.", "quantities": [{"quantity": "the binding energy against the free atoms or radicals, in eV, with the Fermi level at mid-gap in Al₀.₂₅Ga₀.₇₅N", "methods_and_checks": ["Plane-wave PAW DFT, with waves that fade out about a cutoff of 510 eV and end at 561, the one k-point (¼, ¼, ¼) and 0.01 eV of Gaussian smearing. The meta-GGA r²SCAN and the screened hybrid HSE06 each relaxed all the atoms, at a fixed lattice. The learned potential PET-MAD proposed the forms. Each defect is in its lowest held charge, and a group such as OH is whole unless a note says otherwise. A layer's band edges are calculated apart, in the same functional on a k-mesh, and lined up by the potential at its inner atoms. They are the bulk material's, and lack a thin layer's confinement, though a monolayer's are those of the lone sheet. A crystal's have r²SCAN's shift from spin–orbit coupling, which nothing else has, and a glass's lie in the tails of its bands. Against 10 measured activation energies of H₂'s reaction with dangling bonds and of the H's loss, with zero-point terms, HSE06 was 0.35 eV off on average (16% of their size). That missed our marks, but beat predicting no change between like cases. The others' mean misses were: HISS 0.36 eV (17%), r²SCAN 0.39 eV (18%). At the Si and Ge of a channel, its barriers counted from H₂ in the gas were on average 0.33 eV too low (21%), and its energies to free an H atom 0.48 eV too high (18%). Some of the measured barriers count from H₂ dissolved in the oxide, which could move that first error by 0.1 eV (6%) either way. Those are all in Si, SiGe, SiC or SiO₂, and no other material's, passivant's or step's energy was checked. r²SCAN's anharmonic X–H stretches were on average 2.6% from 12 measured ones, some of them on free surfaces. That failed our check, as it did no better between like cases than predicting no change. Against 10 measured levels of dangling bonds at Si and SiC under SiO₂, HSE06 was 0.58 eV off on average (28% of the gap). That failed our check, as it did no better between like cases than predicting no change. On Si its +1/0 levels were on average 0.31 eV too low (28%), and its 0/−1 levels 0.13 eV too high (12%). On SiC those of a C adatom over a second-layer C, which may not be the measured centre, were 2.01 eV too high (62%). On the hollow site, which was tried afterwards, its +1/0 level was 0.43 eV too low (13%), and its 0/−1 level 0.92 eV too high (28%). Against 46 measured levels of main-group defects in bulk crystals, placed in the middle of such stacks' channels, HSE06 gave a value for 43, and was 0.13 eV off on average (7% of the gap). That missed our marks, but beat predicting no change between like cases. Against 24 measured levels of transition metals placed likewise, HSE06 was 0.18 eV off on average (13% of the gap). That passed our check. Against 9 measured levels in insulators, which are less surely assigned, HSE06 gave a value for 7, and was 0.54 eV off on average (8% of the insulator's calculated gap), mostly too low. That missed our marks, but beat predicting no change between like cases. Against 36 measured valence offsets at insulators, HSE06 was 0.73 eV off on average (36% of their size), mostly too low. That missed our marks, but beat predicting no change between like cases. HSE06's isotropic hyperfine couplings were a median of 22% from 9 measured ones. That missed our marks, but beat predicting no change between like cases. For Si₃N₄ on the polar faces of Al₀.₂₅Ga₀.₇₅N, the HSE06 barrier for holes from Al₀.₂₅Ga₀.₇₅N into amorphous Si₃N₄, at its (0001) face, is 0.83 eV (19% of the latter layer's calculated gap) under one laboratory's measurement. For Si₃N₄ on the polar faces of Al₀.₂₅Ga₀.₇₅N, the HSE06 barrier for electrons from Al₀.₂₅Ga₀.₇₅N into amorphous Si₃N₄, at its (0001) face, is 0.70 eV (94%) over one laboratory's measurement. At the nitride's K centre (a dangling bond on Si with three N behind it), HSE06 had the neutral's spin on that Si, as measured, at 6 of 6 sites, and the measured negative U at 2 of 6 sites (with no value at 1). The mean of its two levels was 1.22 eV too low (27% of the gap). This is no independent check. "], "members": [{"member": "a dangling bond on Al, backed by three N, at H159, 0.7 Å into the Al₀.₂₅Ga₀.₇₅N from interface 1, the metal face, (0001), of Al₀.₂₅Ga₀.₇₅N under Si₃N₄", "note": "At mid-gap HSE06 has the charge +1 when bare, and −1 with the passivant. The stack was built round an H atom at this site, so a larger passivant may have less room than one that was there as the insulator grew. In HSE06 the passivant isn't only a cap, as it also bonds to other atoms: in charge −1, Si194. Such a charge's energies aren't those of one bond. With the passivant: In HSE06's charge −1 one of the stack's own H atoms has left its bond (N185–H186), which makes another defect. Its energy and levels include that reaction.", "HSE06": 7.32, "HISS": 7.42, "r²SCAN": 8.04}, {"member": "a dangling bond on Ga, backed by three N, at H160, 0.6 Å into the Al₀.₂₅Ga₀.₇₅N from interface 1, the metal face, (0001), of Al₀.₂₅Ga₀.₇₅N under Si₃N₄", "note": "At mid-gap HSE06 has the charge +1 when bare, and −1 with the passivant. The stack was built round an H atom at this site, so a larger passivant may have less room than one that was there as the insulator grew. In HSE06 the passivant isn't only a cap, as it also bonds to other atoms: in charge −1, Si201. Such a charge's energies aren't those of one bond. Bare: In HSE06's charge −1 every held start rebonded, so that the defect left the site at which it was made, or spread into the glass. A level to a charge that stayed includes that rearrangement, which needn't be undone when the carrier returns.", "HSE06": 5.49, "HISS": 5.62, "r²SCAN": 6.24}, {"member": "a dangling bond on Si, backed by three N, at H168, 1.0 Å into the amorphous Si₃N₄ from interface 2, the N face, (000-1), of Al₀.₂₅Ga₀.₇₅N under Si₃N₄", "note": "At mid-gap HSE06 has the charge +1 when bare, and +1 with the passivant. The stack was built round an H atom at this site, so a larger passivant may have less room than one that was there as the insulator grew. In HSE06 the passivant isn't only a cap, as it also bonds to other atoms: in charge +1 and −1, Si227; in charge 0, Al23. Such a charge's energies aren't those of one bond. With the passivant: In HSE06's charge +1 the defect's rebonding has left Si222 short of a bond, about 4 Å away and 3.1 Å into the amorphous Si₃N₄ from interface 2, the N face, (000-1), of Al₀.₂₅Ga₀.₇₅N under Si₃N₄. A carrier on such an atom counts as staying at the defect, but the place given and the model of the images don't follow it there. ", "HSE06": 5.3, "HISS": 5.48, "r²SCAN": 5.55}], "agreement": {"margin": 0.05, "all methods": {"on_each_member's_sign": {"agree": 3, "disagree": 0}, "on_each_pair's_order": {"agree": 3, "disagree": 0}}, "HISS against HSE06": {"on_each_member's_sign": {"agree": 3, "disagree": 0}, "on_each_pair's_order": {"agree": 3, "disagree": 0}, "mean_difference": 0.137, "mean_absolute_difference_as_percent_of_the_mean_size": 2.3, "mean_absolute_difference_in_changes_between_members_as_percent_of_their_mean_size": 4.0}, "r²SCAN against HSE06": {"on_each_member's_sign": {"agree": 3, "disagree": 0}, "on_each_pair's_order": {"agree": 3, "disagree": 0}, "mean_difference": 0.573, "mean_absolute_difference_as_percent_of_the_mean_size": 9.5, "mean_absolute_difference_in_changes_between_members_as_percent_of_their_mean_size": 24.8}}}, {"quantity": "the energy that passivation takes up, in eV, with atoms exchanged with their elements and the Fermi level at mid-gap in Al₀.₂₅Ga₀.₇₅N", "methods_and_checks": ["Plane-wave PAW DFT, with waves that fade out about a cutoff of 510 eV and end at 561, the one k-point (¼, ¼, ¼) and 0.01 eV of Gaussian smearing. The meta-GGA r²SCAN and the screened hybrid HSE06 each relaxed all the atoms, at a fixed lattice. The learned potential PET-MAD proposed the forms. Each defect is in its lowest held charge, and a group such as OH is whole unless a note says otherwise. A layer's band edges are calculated apart, in the same functional on a k-mesh, and lined up by the potential at its inner atoms. They are the bulk material's, and lack a thin layer's confinement, though a monolayer's are those of the lone sheet. A crystal's have r²SCAN's shift from spin–orbit coupling, which nothing else has, and a glass's lie in the tails of its bands. Against 10 measured activation energies of H₂'s reaction with dangling bonds and of the H's loss, with zero-point terms, HSE06 was 0.35 eV off on average (16% of their size). That missed our marks, but beat predicting no change between like cases. The others' mean misses were: HISS 0.36 eV (17%), r²SCAN 0.39 eV (18%). At the Si and Ge of a channel, its barriers counted from H₂ in the gas were on average 0.33 eV too low (21%), and its energies to free an H atom 0.48 eV too high (18%). Some of the measured barriers count from H₂ dissolved in the oxide, which could move that first error by 0.1 eV (6%) either way. Those are all in Si, SiGe, SiC or SiO₂, and no other material's, passivant's or step's energy was checked. r²SCAN's anharmonic X–H stretches were on average 2.6% from 12 measured ones, some of them on free surfaces. That failed our check, as it did no better between like cases than predicting no change. Against 10 measured levels of dangling bonds at Si and SiC under SiO₂, HSE06 was 0.58 eV off on average (28% of the gap). That failed our check, as it did no better between like cases than predicting no change. On Si its +1/0 levels were on average 0.31 eV too low (28%), and its 0/−1 levels 0.13 eV too high (12%). On SiC those of a C adatom over a second-layer C, which may not be the measured centre, were 2.01 eV too high (62%). On the hollow site, which was tried afterwards, its +1/0 level was 0.43 eV too low (13%), and its 0/−1 level 0.92 eV too high (28%). Against 46 measured levels of main-group defects in bulk crystals, placed in the middle of such stacks' channels, HSE06 gave a value for 43, and was 0.13 eV off on average (7% of the gap). That missed our marks, but beat predicting no change between like cases. Against 24 measured levels of transition metals placed likewise, HSE06 was 0.18 eV off on average (13% of the gap). That passed our check. Against 9 measured levels in insulators, which are less surely assigned, HSE06 gave a value for 7, and was 0.54 eV off on average (8% of the insulator's calculated gap), mostly too low. That missed our marks, but beat predicting no change between like cases. Against 36 measured valence offsets at insulators, HSE06 was 0.73 eV off on average (36% of their size), mostly too low. That missed our marks, but beat predicting no change between like cases. HSE06's isotropic hyperfine couplings were a median of 22% from 9 measured ones. That missed our marks, but beat predicting no change between like cases. For Si₃N₄ on the polar faces of Al₀.₂₅Ga₀.₇₅N, the HSE06 barrier for holes from Al₀.₂₅Ga₀.₇₅N into amorphous Si₃N₄, at its (0001) face, is 0.83 eV (19% of the latter layer's calculated gap) under one laboratory's measurement. For Si₃N₄ on the polar faces of Al₀.₂₅Ga₀.₇₅N, the HSE06 barrier for electrons from Al₀.₂₅Ga₀.₇₅N into amorphous Si₃N₄, at its (0001) face, is 0.70 eV (94%) over one laboratory's measurement. At the nitride's K centre (a dangling bond on Si with three N behind it), HSE06 had the neutral's spin on that Si, as measured, at 6 of 6 sites, and the measured negative U at 2 of 6 sites (with no value at 1). The mean of its two levels was 1.22 eV too low (27% of the gap). This is no independent check. "], "members": [{"member": "a dangling bond on Al, backed by three N, at H159, 0.7 Å into the Al₀.₂₅Ga₀.₇₅N from interface 1, the metal face, (0001), of Al₀.₂₅Ga₀.₇₅N under Si₃N₄", "note": "At mid-gap HSE06 has the charge +1 when bare, and −1 with the passivant. The stack was built round an H atom at this site, so a larger passivant may have less room than one that was there as the insulator grew. In HSE06 the passivant isn't only a cap, as it also bonds to other atoms: in charge −1, Si194. Such a charge's energies aren't those of one bond. With the passivant: In HSE06's charge −1 one of the stack's own H atoms has left its bond (N185–H186), which makes another defect. Its energy and levels include that reaction.", "HSE06": -4.6, "HISS": -4.89, "r²SCAN": -5.21}, {"member": "a dangling bond on Ga, backed by three N, at H160, 0.6 Å into the Al₀.₂₅Ga₀.₇₅N from interface 1, the metal face, (0001), of Al₀.₂₅Ga₀.₇₅N under Si₃N₄", "note": "At mid-gap HSE06 has the charge +1 when bare, and −1 with the passivant. The stack was built round an H atom at this site, so a larger passivant may have less room than one that was there as the insulator grew. In HSE06 the passivant isn't only a cap, as it also bonds to other atoms: in charge −1, Si201. Such a charge's energies aren't those of one bond. Bare: In HSE06's charge −1 every held start rebonded, so that the defect left the site at which it was made, or spread into the glass. A level to a charge that stayed includes that rearrangement, which needn't be undone when the carrier returns.", "HSE06": -2.78, "HISS": -3.09, "r²SCAN": -3.41}, {"member": "a dangling bond on Si, backed by three N, at H168, 1.0 Å into the amorphous Si₃N₄ from interface 2, the N face, (000-1), of Al₀.₂₅Ga₀.₇₅N under Si₃N₄", "note": "At mid-gap HSE06 has the charge +1 when bare, and +1 with the passivant. The stack was built round an H atom at this site, so a larger passivant may have less room than one that was there as the insulator grew. In HSE06 the passivant isn't only a cap, as it also bonds to other atoms: in charge +1 and −1, Si227; in charge 0, Al23. Such a charge's energies aren't those of one bond. With the passivant: In HSE06's charge +1 the defect's rebonding has left Si222 short of a bond, about 4 Å away and 3.1 Å into the amorphous Si₃N₄ from interface 2, the N face, (000-1), of Al₀.₂₅Ga₀.₇₅N under Si₃N₄. A carrier on such an atom counts as staying at the defect, but the place given and the model of the images don't follow it there. ", "HSE06": -2.59, "HISS": -2.95, "r²SCAN": -2.73}], "agreement": {"margin": 0.05, "all methods": {"on_each_member's_sign": {"agree": 3, "disagree": 0}, "on_each_pair's_order": {"agree": 3, "disagree": 0}}, "HISS against HSE06": {"on_each_member's_sign": {"agree": 3, "disagree": 0}, "on_each_pair's_order": {"agree": 3, "disagree": 0}, "mean_difference": -0.32, "mean_absolute_difference_as_percent_of_the_mean_size": 9.6, "mean_absolute_difference_in_changes_between_members_as_percent_of_their_mean_size": 3.5}, "r²SCAN against HSE06": {"on_each_member's_sign": {"agree": 3, "disagree": 0}, "on_each_pair's_order": {"agree": 3, "disagree": 0}, "mean_difference": -0.46, "mean_absolute_difference_as_percent_of_the_mean_size": 13.8, "mean_absolute_difference_in_changes_between_members_as_percent_of_their_mean_size": 24.4}}}]}